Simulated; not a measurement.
{"formula": "K3NdTb2S6", "space_group": "C2/m", "property": "orbital make-up of the electronic states", "method": {"name": "r²SCAN+rVV10, with Löwdin's projections of the states", "program": "our DFT code", "known_error": "In our tests on 61 crystals, our DFT code and VASP agreed within 0.05 eV on a centre and 1 point on a share nine times in ten, but another choice of orbitals often changes a share by 10 to 60% of itself, and typically moves a centre by 0.1 eV, or by 0.3 for an early metal's d and 0.7 for a metal's p."}, "notes": ["Our DFT code projects the states on free atoms' orbitals, made orthogonal by Löwdin's method, and our own script averages over energy, so counts and shares are approximate.", "A shell's centre is the mean energy of the middle 80% of its filled states, over all its element's atoms, and its marks are the means around their 10% and 90% points. Its count includes its share of the bonds, so a formally empty shell has one too.", "Energies are from the valence-band top, and states are counted down to −17 eV. A shell may have gaps between its marks, so its centre is a mean and needn't be a level. Weight in a distant band can pull a mark far out, and the centre too.", "The shares of the highest filled and the lowest empty state are means over any states that are degenerate with them. Those within 0.3 eV can differ, since a flatter band nearby can outweigh that state.", "The rest of the states lies in shells that aren't named, such as most elements' outer s, or in no orbital, as between the atoms. Most metals' empty p shells aren't projected on, so their neighbours' counts and shares take in part of that weight.", "The d shells of Nd and Tb are wide enough to take in part of the neighbours' states, so their weight in the filled states can be too high.", "The remaining notes are on the crystal's structure and ground state.", "Nd and Tb are calculated as trivalent, with their 4f electrons held in the core, so those moments and levels are left out. Their PAW files are pslibrary's, regenerated with an added f projector that was set by agreement with VASP.", "The gap in r²SCAN+rVV10 is usually too narrow, but the 4f levels that are left out, above all Pr's and Tb's, can really lie inside a wide gap, and make the real one narrower still."], "structure": {"cell": {"a": 7.07, "b": 12.246, "c": 7.649, "beta": 107.96}, "sites": [["K", "2a", 0, 0, 0], ["K", "4g", 0, 0.3345, 0], ["Nd", "2d", 0, 0.5, 0.5], ["Tb", "4h", 0, 0.1668, 0.5], ["S", "4i", 0.228, 0, 0.7068], ["S", "8j", 0.2395, 0.3295, 0.707]], "relaxed_in": "r²SCAN+rVV10", "starting_structure": "a calculated one from the Alexandria database"}, "values": {"filled_shells": {"K 3p": {"electrons_per_atom": 6.0, "centre_eV": -12.66, "lower_mark_eV": -12.8, "upper_mark_eV": -12.3}, "Nd 5d": {"electrons_per_atom": 1.8, "centre_eV": null, "lower_mark_eV": null, "upper_mark_eV": -1.1}, "Tb 5d": {"electrons_per_atom": 1.8, "centre_eV": null, "lower_mark_eV": null, "upper_mark_eV": -1.1}, "S 3p": {"electrons_per_atom": 4.9, "centre_eV": -1.37, "lower_mark_eV": -2.4, "upper_mark_eV": -0.5}}, "shares_within_0.3_eV_of_the_valence_band_top_percent": {"S 3p": 96, "Tb 5d": 1, "Nd 5d": 1, "the rest": 2}, "shares_within_0.3_eV_of_the_conduction_band_bottom_percent": {"Tb 5d": 44, "Nd 5d": 30, "S 3p": 9, "the rest": 17}, "shares_of_the_highest_filled_state_percent": {"S 3p": 99, "the rest": 1}, "shares_of_the_lowest_empty_state_percent": {"Tb 5d": 46, "Nd 5d": 30, "S 3p": 7, "the rest": 17}}, "ground_state": {"method": "r²SCAN+rVV10", "program": "our DFT code", "energy_above_hull_meV_per_atom": 3, "magnetic_order_without_4f_moments": "none"}, "notes_on_the_results": {"notes": ["Part of Nd 5d lies far down, among the s bands, which pull its lower mark down to −10.7 eV, and can pull its centre too, which comes out at −2.65 eV, so neither is given as a value.", "Part of Tb 5d lies far down, among the s bands, which pull its lower mark down to −11.0 eV, and can pull its centre too, which comes out at −2.73 eV, so neither is given as a value.", "The highest energy at which K 3p holds most of the states is −12.49 eV, and the next band begins 0.75 eV above that."]}, "run_times": {"this_property": ["Our DFT code, r²SCAN+rVV10 single point with density of states (12 atoms, 100 k-points, 800-point k-mesh for the density of states): 53 s on 16 vCPUs (Intel Xeon)."]}}